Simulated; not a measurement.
{"material": "Pm-3m YbIn(111) on P6₃/mmc Os(0001)", "family": "joints between two conductors", "design": {"substrate": "Os", "film": "YbIn", "fit": 1}, "method": "One abrupt interface between two stoichiometric slabs in vacuum, at 0 K, with the film strained to the substrate. Indices are on the axes of each space group's standard setting. Each crystal was relaxed beforehand in r²SCAN+rVV10 in VASP. The learned potential PET-MAD ranked its faces and endings, and with D3 chose the arrangement, and but for magnetic metals and some other magnets set the film's thinning and inner displacements and each slab's far face, which DFT holds as they are. r²SCAN+rVV10 in our DFT code (PAW, 480 eV, dipole correction) relaxed up to 6 Å on each side of the interface, and the same atoms of each slab alone, for up to three pairs of endings. The values are those of the pair with the highest work of separation less the cost of its two cuts, which is the potential's less what the bare slabs gain in DFT.", "check_against_measurements": {"summary": "The works were compared with published values for 30 pairs. The 6 pairs of solid elements, whose values rest on estimated surface energies, were 0.27 J/m² off (root mean square), but the 24 of a metal on a carbide, nitride or boride, mostly measured as liquid drops and then raised by 28% (the median by which the solid metals' calculated surface energies exceed their liquids' measured surface tensions), were 1.3 J/m² too high on average, and their differences hardly beat predicting none (1.15 against 1.26 J/m²). The work functions of 41 faces, nearly all of elements, were 0.31 eV off, and 0.11 eV too low on average. Works between other compounds, and the distance, are unchecked. About a fifth of the library was added after this comparison: most of its magnets, ordered alloys and semimetals, every crystal of over 24 atoms, and those with Pr, Nd or a noble gas.", "properties": {"work of separation": {"bar": "missed, with an error in a change of 1.18 J/m², against a bar of 0.45 and 1.44 for predicting no change", "least_change_taken_as_resolved": "1.45 J/m²"}, "contact potential": {"bar": "missed, with an error in a change of 0.41 eV, against a bar of 0.30 and 0.82 for predicting no change", "least_change_taken_as_resolved": "0.45 eV"}}}, "warnings": ["Nothing tests how far the two crystals would react in time, or whether this interface could be grown. Other faces, endings or oxygen contents can give very different values."], "caution": "Some of these results are doubtful; see the notes after them.", "substrate": {"formula": "Os", "space_group": "P6_3/mmc", "lattice_lengths_A": [2.728, 2.728, 4.315], "face": "(0001)", "cells_in_the_ending": 1, "outer_planes_before_relaxing": "Os, Os at 2.2 Å", "bare_work_function_eV": 5.46}, "film": {"formula": "YbIn", "space_group": "Pm-3m", "lattice_lengths_A": [3.741, 3.741, 3.741], "face": "(111)", "cells_in_the_ending": 1, "outer_planes_before_relaxing": "In, Yb at 1.1 Å, In at 2.2 Å", "on_the_relaxed_bare_face": "each element's outermost atom lies at a depth of 0.0 Å for In and 1.0 Å for Yb", "note": "The lattice lengths are the unstrained crystal's, and the bare levels the strained film's.", "bare_work_function_eV": 4.16}, "fit": "1 cell of YbIn(111) on 4 of Os(0001), with [01-1] along [11-20], in 25.8 Å² and 36 atoms; the film is strained by +3.1% and +3.1% in the plane and −0.7% along its normal", "values": {"work_of_separation_J_per_m2": 3.04, "shortest_distance_across_A": 2.78, "contact_potential_eV": -1.3}, "standard_errors": {}, "definitions": {"work_of_separation_J_per_m2": "The energy to part the interface into two relaxed slabs, with the film still strained.", "shortest_distance_across_A": "The shortest distance between an atom of the substrate and one of the film.", "contact_potential_eV": "The film's work function less the substrate's, on the bare faces that join."}, "search": ["the learned potential PET-MAD, with D3's dispersion, relaxed 32 placings of 2 pairs of endings, and has a work of separation of 2.93 J/m² for this one", "Os ends, before relaxing and in one cell of its face, in Os, Os at 2.2 Å", "YbIn ends, before relaxing and in one cell of its face, in In, Yb at 1.1 Å, In at 2.2 Å", "the potential has no spin, and was given Ca in place of Yb"], "other_endings": ["in the same DFT with YbIn ending in Yb, In at 1.1 Å, Yb at 2.2 Å, which ranks 0.28 J/m² behind: contact potential −2.75 eV and work of separation 2.77 J/m², with a bare work function of 2.71 eV for YbIn and Yb–Os nearest across (its joined cell's furthest atom, of Yb, moved 0.50 Å)"], "bonding": "shortest distance across 2.78 Å (In–Os, the film's atom first); contacts within 1.17 times their covalent radii and 0.7 Å of both atoms' shortest: In–Os 23.3 per nm² at 2.78–2.93 Å, Yb–Os 3.9 per nm² at 2.91 Å", "structure": {"cell_A": [[5.457, 0.0, 0.0], [-2.728, 4.726, 0.0], [0.0, 0.0, 38.4]], "symbols": "Os Os Os Os Os Os Os Os Os Os Os Os Os Os Os Os Os Os Os Os Os Os Os Os Yb In Yb In Yb In Yb In Yb In Yb In", "substrate_atoms": 24, "positions_from_the_learned_potential_A": [[0.0, 1.58, 6.79], [1.37, 0.79, 8.87], [0.0, 1.58, 11.05], [1.36, 0.79, 13.21], [-0.0, 1.57, 15.39], [1.36, 0.79, 17.51], [-1.36, 3.94, 6.79], [0.0, 3.15, 8.87], [-1.36, 3.94, 11.05], [0.0, 3.15, 13.21], [-1.36, 3.94, 15.39], [-0.0, 3.15, 17.51], [2.73, 1.58, 6.79], [4.1, 0.79, 8.87], [2.73, 1.58, 11.05], [4.09, 0.79, 13.21], [2.73, 1.57, 15.39], [4.09, 0.79, 17.51], [1.37, 3.94, 6.79], [2.73, 3.15, 8.87], [1.36, 3.94, 11.05], [2.73, 3.15, 13.21], [1.36, 3.94, 15.39], [2.73, 3.15, 17.44], [-0.01, 1.54, 31.61], [2.72, 3.12, 30.6], [-0.01, 4.7, 29.48], [-0.01, 1.54, 28.37], [2.72, 3.11, 27.27], [-0.0, 4.69, 26.15], [-0.0, 1.54, 25.08], [2.73, 3.13, 24.01], [-0.0, 4.7, 22.93], [-0.01, 1.57, 19.93], [2.71, 3.14, 20.58], [-0.01, 4.72, 19.84]], "relaxed_positions_A": [[0.0, 1.58, 6.79], [1.37, 0.79, 8.87], [0.0, 1.58, 11.05], [1.34, 0.8, 13.24], [-0.02, 1.58, 15.36], [1.35, 0.8, 17.49], [-1.36, 3.94, 6.79], [0.0, 3.15, 8.87], [-1.36, 3.94, 11.05], [-0.02, 3.17, 13.24], [-1.38, 3.95, 15.38], [-0.02, 3.16, 17.48], [2.73, 1.58, 6.79], [4.1, 0.79, 8.87], [2.73, 1.58, 11.05], [4.07, 0.8, 13.24], [2.71, 1.59, 15.38], [4.08, 0.8, 17.48], [1.37, 3.94, 6.79], [2.73, 3.15, 8.87], [1.36, 3.94, 11.05], [2.71, 3.16, 13.24], [1.35, 3.94, 15.38], [2.71, 3.16, 17.45], [0.0, 1.55, 31.34], [2.73, 3.13, 30.33], [0.0, 4.71, 29.21], [0.0, 1.55, 28.1], [2.73, 3.12, 27.0], [0.01, 4.7, 25.88], [0.01, 1.55, 24.81], [2.73, 3.13, 23.73], [0.0, 4.7, 22.8], [-0.01, 1.58, 19.95], [2.72, 3.15, 20.36], [-0.01, 4.73, 19.78]], "largest_force_eV_per_A": 0.038}, "notes_on_the_results": {"warnings": ["The joined cell has rearranged, moving an atom of In in YbIn by 1.6 Å, and another search could end elsewhere.", "The crystals have begun to react or mix, and the values include that. These atoms have lost at least half of their shortest bonds to their own crystal, and are bonded to the other: 1 In of YbIn (from Yb to Os)."]}, "run_times": ["structure search with the learned potential PET-MAD and D3 (36 atoms): 125 s on 16 vCPUs (AMD EPYC).", "r²SCAN+rVV10 relaxation of a slab in our DFT code, 4 runs (12 to 36 atoms): 101 to 342 s each on 16 vCPUs (AMD EPYC, Intel Xeon).", "r²SCAN+rVV10 single point of a slab in our DFT code, 4 runs (12 to 36 atoms): 44 to 384 s each on 16 vCPUs (AMD EPYC).", "r²SCAN+rVV10 relaxation of a slab in our DFT code (24 atoms): 40 s on 16 vCPUs (AMD EPYC).", "r²SCAN+rVV10 single point of a slab in our DFT code (24 atoms): 24 s on 16 vCPUs (AMD EPYC)."]}